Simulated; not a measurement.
{"formula": "CeMgPa2O8", "space_group": "I-4m2", "property": "orbital make-up of the electronic states", "method": {"name": "r²SCAN, with Löwdin's projections of the states", "program": "our DFT code", "known_error": "In our tests on 61 crystals, our DFT code and VASP agreed within 0.05 eV on a centre and 1 point on a share nine times in ten, but another choice of orbitals often changes a share by 10 to 60% of itself, and typically moves a centre by 0.1 eV, or by 0.3 for an early metal's d and 0.7 for a metal's p."}, "notes": ["Our DFT code projects the states on free atoms' orbitals, made orthogonal by Löwdin's method, and our own script averages over energy, so counts and shares are approximate.", "A shell's centre is the mean energy of the middle 80% of its filled states, over all its element's atoms, and its marks are the means around their 10% and 90% points. Its count includes its share of the bonds, so a formally empty shell has one too.", "What a shell has below the lowest energy that is counted, as in the 2s bands of N, O and F, is left out, so its count can be short.", "Energies are from the valence-band top, and states are counted down to −12 eV. A shell may have gaps between its marks, so its centre is a mean and needn't be a level. Weight in a distant band can pull a mark far out, and the centre too.", "In reality the 5f states of Pa are much changed by spin–orbit coupling and by correlation, which are left out, so their figures are only a rough guide.", "The shares of the highest filled and the lowest empty state are means over any states that are degenerate with them. Those within 0.3 eV can differ, since a flatter band nearby can outweigh that state.", "The rest of the states lies in shells that aren't named, such as most elements' outer s, or in no orbital, as between the atoms. Most metals' empty p shells aren't projected on, so their neighbours' counts and shares take in part of that weight.", "The d shells of Ce and Pa are wide enough to take in part of the neighbours' states, so their weight in the filled states can be too high.", "These states are calculated without spin–orbit coupling, which would split Ce 4f.", "The remaining notes are on the crystal's structure and ground state.", "Few compounds of Pa have been made, so a missing competing phase is likelier than usual.", "Where empty 5f levels set the gap, that in r²SCAN can be far narrower than a hybrid functional's, and we haven't tested it against measurement."], "structure": {"cell": {"a": 5.328, "c": 10.637}, "sites": [["Ce", "2a", 0, 0, 0], ["Mg", "2c", 0, 0.5, 0.25], ["Pa", "2b", 0, 0, 0.5], ["Pa", "2d", 0, 0.5, 0.75], ["O", "16j", 0.2427, 0.2489, 0.6255]], "relaxed_in": "r²SCAN", "starting_structure": "a calculated one from the Alexandria database"}, "values": {"filled_shells": {"Ce 5d": {"electrons_per_atom": 1.3, "centre_eV": -2.9, "lower_mark_eV": -4.1, "upper_mark_eV": -1.2}, "Ce 4f": {"electrons_per_atom": 0.9, "centre_eV": -1.22, "lower_mark_eV": -2.8, "upper_mark_eV": -0.4}, "Pa 6d": {"electrons_per_atom": 1.5, "centre_eV": -3.25, "lower_mark_eV": -4.2, "upper_mark_eV": -1.6}, "Pa 5f": {"electrons_per_atom": 1.5, "centre_eV": -1.63, "lower_mark_eV": -3.2, "upper_mark_eV": -0.5}, "O 2p": {"electrons_per_atom": 4.7, "centre_eV": -1.97, "lower_mark_eV": -3.8, "upper_mark_eV": -0.5}}, "shares_within_0.3_eV_of_the_valence_band_top_percent": {"O 2p": 87, "Pa 5f": 5, "Ce 4f": 3, "Pa 6d": 1, "the rest": 4}, "shares_within_0.3_eV_of_the_conduction_band_bottom_percent": {"Ce 4f": 93, "Pa 5f": 3, "O 2p": 3, "the rest": 1}, "shares_of_the_highest_filled_state_percent": {"O 2p": 89, "Ce 4f": 6, "Pa 5f": 3, "the rest": 1}, "shares_of_the_lowest_empty_state_percent": {"Ce 4f": 89, "Pa 5f": 7, "Pa 6d": 2, "O 2p": 1}}, "ground_state": {"method": "r²SCAN", "program": "our DFT code", "energy_above_hull_meV_per_atom": 2, "magnetic_order": "none"}, "run_times": {"this_property": ["Our DFT code, r²SCAN single point with density of states (12 atoms, 6×6×6 k-mesh, 12×12×12 k-mesh for the density of states): 46 s on 16 vCPUs (Intel Xeon)."]}}